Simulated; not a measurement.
{"formula": "MnAs", "space_group": "P6_3/mmc", "property": "relaxed structure and ground state", "method": {"name": "rVV10", "program": "VASP 6.6.1", "in_general": "The crystal is relaxed with density functional theory in VASP, a plane-wave PAW code, using rVV10, a nonlocal van der Waals functional, with spin. DFT starts from a learned potential's guess (PET-MAD or PET-OMat) where that lies near the starting structure, and from the starting structure too where the guess goes far. A few collinear magnetic orders are tried wherever a moment survives, and the relaxation keeps the starting symmetry unless such an order lowers it. All this is at 0 K, for perfectly ordered crystals, without zero-point energy, spin–orbit coupling or a Hubbard U. VASP gives the energies, forces and stresses, and our own optimiser moves the atoms and the cell, with the stress corrected for the finite cutoff.", "caveats": ["This functional's exchange is a GGA's, which makes a magnetic insulator's gap far too narrow, or closes it. In our test rev-vdW-DF2 gave NiCl₂ 1.0 eV, where HSE06 gave 4.2.", "It is sometimes given in P6₃mc, a subgroup of this structure's P6₃/mmc."]}, "notes": ["This functional's exchange is a GGA's, which makes a magnetic insulator's gap far too narrow, or closes it. In our test rev-vdW-DF2 gave NiCl₂ 1.0 eV, where HSE06 gave 4.2."], "caution": "Some of these results are doubtful; see the notes after them.", "structure": {"cell": {"a": 3.701, "c": 5.523}, "sites": [["Mn", "2a", 0, 0, 0], ["As", "2c", "1/3", "2/3", 0.25]], "relaxed_in": "rVV10", "starting_structure": "a measured one from the Crystallography Open Database", "before_relaxation": {"space_group": "P6_3/mmc", "cell": {"a": 3.71, "c": 5.691}, "sites": [["Mn", "2a", 0, 0, 0], ["As", "2c", "1/3", "2/3", 0.25]]}}, "values": {"volume_Å3_per_atom": 16.38, "density_g_per_cm3": 6.58, "formation_energy_eV_per_atom": -0.137, "band_gap_eV": 0.0, "magnetic_order": "ferromagnetic", "net_spin_moment_μB_per_formula_unit": 2.86, "largest_atomic_spin_moment_μB": 2.85}, "measured": ["Measured at an unlisted temperature: a = 3.710 Å and c = 5.691 Å (Wyckoff, Crystal Structures, volume 1, 1963; COD 9008898). That cell is probably in the old kX units, and so may be 0.2% too short. The relaxed volume is 3.4% smaller."], "notes_on_the_results": {"notes": ["Relaxed MnAs: space group P6_3/mmc, 4 atoms in the primitive cell, 16.38 Å³ per atom, 6.58 g/cm³", "Neighbours: Mn has 6 As at 2.54 Å and 2 Mn at 2.76 Å [MnAs₆ octahedron, angles 87 to 93°]. As has 6 Mn at 2.54 Å.", "Formation energy: −0.137 eV per atom, from antiferromagnetic γ-Mn (space group I4/mmm, not its usual form) and grey As (space group R-3m).", "Magnetism: undecided, since the lowest states are too close to rank with confidence. One has opposed spins and no net moment, and the results here are for another, which is ferromagnetic, with a net moment of 2.86 μB per formula unit (μ₀M = 1.016 T). The moments within atomic spheres, whose radii are about 0.4 of each atom's shortest bond and so grow with it, are Mn 2.85, As −0.10 μB.", "This is the lowest state found from 11 collinear starts. On the structure relaxed from parallel spins, rougher runs with fewer k-points give the states these energies in meV per Mn, by the share of Mn–Mn pairs that are opposed: parallel, 0; half at 2.75 Å, none at 3.71 Å and none at 6.42 Å, +3.4; none at 2.75 Å, 1/3 at 3.71 Å and 2/3 at 6.42 Å, +20; none at 2.75 Å, 2/3 at 3.71 Å and 2/3 at 6.42 Å, +45; all at 2.75 Å, none at 3.71 Å and none at 6.42 Å, +59. With each relaxed and with the full k-points, the best other state lies 1.2 meV per Mn higher. The best other state turns over less often than the simplest orders do, as with two layers up and two down, or unevenly, as with one spin in four. The lowest of those simplest orders lies at +32 meV per Mn with the full k-points. The list leaves out further states, from +49 up.", "Band gap (rVV10): none, so it is a metal. The density of states at the Fermi level, averaged over about 0.1 eV, is 0.74 per eV per atom. Its spin polarisation is 25%, in favour of the minority spin."]}, "run_times": {"this_calculation": ["The learned potential PET-OMat, first guess at the structure, which DFT may not use (4 atoms): 8 s on 4 vCPUs (Intel Xeon).", "VASP, rVV10 single point, 12 runs: from 24 s (4 atoms, 100 k-points, spin-polarised, light settings) to 3.3 min (8 atoms, 980 k-points, spin-polarised) on 16 vCPUs, summing to 17 min.", "VASP, rVV10 single point, 4 runs (16 atoms, 216 k-points, spin-polarised, light settings): 3.4 to 4.8 min each on 32 vCPUs, summing to 16 min.", "The learned potential PET-OMat, finite-difference Hessian to precondition DFT's relaxation, 8 runs: from 8 s (8 atoms) to 11 s (4 atoms) on 4 vCPUs, summing to 74 s.", "VASP, rVV10 relaxation, 8 runs (spin-polarised): from 2.2 min (4 atoms, 384 k-points, 4 steps) to 11 min (8 atoms, 980 k-points, 4 steps) on 16 vCPUs, summing to 48 min.", "VASP, rVV10 single point with band energies (4 atoms, 1,960 k-points, bands at 152 k-points, spin-polarised): 2.7 min on 16 vCPUs (AMD EPYC).", "Together these used 27 vCPU-hours."]}}